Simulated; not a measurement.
{"title": "NH₃ forming from NH₂ and a neighbouring NH, on bare ZrN(100) (after 3 HCl)", "sort": "an anion's removal by a neighbour's proton", "process": "chemical etching, by neutral molecules or atoms in a vacuum, with no ions, light or solvent", "equation": "*NH₂ + *NH → *N + NH₃(g)", "notation": "A star marks an atom that is bound to the rest of the solid, a dot a dangling bond, and (g) one molecule or atom in the gas.", "surface": "bare ZrN(100). The surface had already been through *Zr + *N + HCl(g) → *Zr–Cl + *N–H. Then came *Zr + *NH + HCl(g) → *Zr–Cl + *NH–H. Then came *Zr + *N + HCl(g) → *Zr–Cl + *N–H. Each earlier step gave the lowest such product that a search found, whatever its barrier. Their halogens were then tried in other places nearby, which gave no form over 0.1 eV lower.", "series": [{"series": "An anion takes a neighbour's proton and leaves (the earlier steps: 3 × HCl)", "what_changes": "the surface and its site", "here": "bare ZrN(100); NH₂"}], "method": {"slab": "The slab was cut from the bulk crystal, with 4 atomic layers. The lowest 2 are held at the bulk's places. For this record DFT relaxed all but the 52 held atoms of the slab's 110 (Zr₅₂N₅₂H₃Cl₃), in a periodic cell of 11.67 by 11.67 Å at 90° (1.36 nm²) that is 22.5 Å high.", "dft": "Plane-wave PAW DFT, with a cutoff of 510 eV (around which the plane waves fade out), a 3×3 mesh of k-points centred on Γ, Gaussian smearing of 0.2 eV and a dipole correction. Each gas is one molecule in a box, at the same cutoff. Structures were converged on r²SCAN+rVV10's own forces, to 0.03 eV/Å unless a doubt says otherwise, by our optimiser, in which a learned potential only chooses the next point. Each energy is then a single point with a search for lower electronic states, magnetic ones included. The values in rev-vdW-DF2 and RPBE are such single points on r²SCAN+rVV10's structures, and not those methods' own minima or saddles. RPBE has no dispersion term, so can put a state that dispersion binds, as it does a large adsorbed molecule, far too high.", "search": "Paths were searched with the potential PET-MAD (PET-MAD-S 1.6, learned from r²SCAN without spin), with D3(BJ) added. From 1 choice of reacting atoms it relaxed 98 poses with the bonds half made, tried to climb from 4 of them to saddles, and drove the bonds from 10 other starts, and found 14 paths, repeats included. 3 of the lowest paths were then tried in DFT. The record gives the lowest, preferring those without side reactions. Each saddle has a negative curvature in DFT, and was followed down on both sides. A lower path, or another reaction altogether, may exist. Beside those counts, a second search from 26 new starts, with another learned potential, offered DFT one further path. The lowest product was also sought by a second search, from new starts.", "zero_point_terms": "They are harmonic, from the vibrations of 16 atoms at and around the reacting bonds, with all the others held.", "warnings": "The optimiser's points go through the program's interface for dynamics, which can warn of a trajectory's energy whenever the search jumps to an unrelated structure. A real change of electronic state at a given structure shows against its single point, and is then listed as a doubt."}, "known_errors": ["This sort of step hasn't been checked against measurements. Where 17 saddles from the same search were set against experiments, mostly for small molecules on silicon and metals, r²SCAN+rVV10's energy from the gas was off by 0.38 eV on average (70% of their mean size), and too low in 16. In a related check of 14 measured bonds of H, O, Cl and I atoms to metals, r²SCAN+rVV10 overbound by a mean 12% (28% in the four with a halogen), where RPBE erred by 5%.", "In a random 44 steps with a whole barrier, a harder search from another seed moved that by a mean 0.04 eV (3%), and lowered no highest saddle by over 0.05 eV, but in two it found only a barrier 0.3 or 0.5 eV (5 or 48%) higher. Of eight with a partial or stray path, it lowered one by 1.05 eV (75% of those barriers' mean). Of 11 with no barrier, it gave a saddle in one. ", "Energies are electronic ones, extrapolated to no smearing, with no zero-point, thermal or entropy terms and no spin–orbit coupling. They hold for this slab and coverage, and the slab's size wasn't varied for this case.", "A surface that earlier steps prepared may not be in its lowest form. "], "doubts": ["Some of these results are doubtful; see the notes after them."], "reacting_bonds": {"mechanism_searched": "A proton moves from NH to NH₂, which leaves as NH₃.", "site_and_mechanism": "directly", "bonds_to_form": ["N92–H110"], "bonds_to_break": ["N93–H110"], "bonds_free_to_break_or_stay": ["N92–Zr80", "N92–Zr84"]}, "outcome": "One saddle was found on the path. The step's largest rise is from the path's end to the products apart.", "values": [{"quantity": "barrier, for a later part of the step", "definition": "The energy of the saddle less that of the surface before the step. The path itself starts 0.11 eV above the latter, and no barrier between those two was calculated.", "eV": {"r²SCAN+rVV10": 0.53, "rev-vdW-DF2": 0.43, "RPBE": 0.4}, "agreement": "The slab's 2 methods with dispersion span 0.10 eV, or 19% of r²SCAN+rVV10's value.", "zero_point_term_to_add_eV": {"r²SCAN+rVV10": -0.13}}, {"quantity": "reverse barrier, for a part of the step", "definition": "The energy of the saddle less that of the path's end.", "eV": {"r²SCAN+rVV10": 1.22, "rev-vdW-DF2": 1.22, "RPBE": 1.39}, "agreement": "The slab's 2 methods with dispersion span 0.00 eV, or 0% of r²SCAN+rVV10's value.", "zero_point_term_to_add_eV": {"r²SCAN+rVV10": -0.17}}, {"quantity": "largest rise", "definition": "Each method's own largest rise from one state to a later one, between the reactants and the products, among the states that it calculated. In r²SCAN+rVV10 it's from the path's end to the products apart.", "eV": {"r²SCAN+rVV10": 1.38, "rev-vdW-DF2": 1.29, "RPBE": 0.78}, "agreement": "The slab's 2 methods with dispersion span 0.09 eV, or 7% of r²SCAN+rVV10's value.", "zero_point_term_to_add_eV": {"r²SCAN+rVV10": -0.12}}, {"quantity": "reaction energy", "definition": "The energy of the products apart less that of the surface before the step. It's negative where the step releases energy. The surface after was relaxed from this path's end, and may not be in its lowest form.", "eV": {"r²SCAN+rVV10": 0.69, "rev-vdW-DF2": 0.49, "RPBE": -0.21}, "agreement": "The slab's 2 methods with dispersion agree on the sign, and span 0.20 eV, or 29% of r²SCAN+rVV10's value. RPBE, without dispersion, has the opposite sign to r²SCAN+rVV10.", "zero_point_term_to_add_eV": {"r²SCAN+rVV10": -0.07}}, {"quantity": "reaction energy before anything leaves", "definition": "The energy of the path's end less that of the surface before the step.", "eV": {"r²SCAN+rVV10": -0.69, "rev-vdW-DF2": -0.79, "RPBE": -0.99}, "agreement": "The slab's 2 methods with dispersion agree on the sign, and span 0.10 eV, or 14% of r²SCAN+rVV10's value. RPBE, without dispersion, has the same sign as r²SCAN+rVV10.", "zero_point_term_to_add_eV": {"r²SCAN+rVV10": 0.04}}, {"quantity": "desorption energy of what leaves", "definition": "The energy of the products apart less that of the path's end. It includes the surface's relaxation afterwards, and no barrier to it was searched for.", "eV": {"r²SCAN+rVV10": 1.38, "rev-vdW-DF2": 1.29, "RPBE": 0.78}, "agreement": "The slab's 2 methods with dispersion agree on the sign, and span 0.09 eV, or 7% of r²SCAN+rVV10's value. RPBE, without dispersion, has the same sign as r²SCAN+rVV10.", "zero_point_term_to_add_eV": {"r²SCAN+rVV10": -0.12}}], "notes": ["A separate search over sites and conformers found no product of this equation alone that lies more than 0.05 eV below this path's.", "rev-vdW-DF2's values are less sure, since the program warned of the surface before the step, the saddle, the path's end and the surface after the step (density in vacuum).", "RPBE's values are less sure, since the program warned of the surface before the step, the saddle, the path's end and the surface after the step (density in vacuum)."], "states": {"about": "All of these are r²SCAN+rVV10's, unless a key names another method. An atom's number is its place in the cell, and a bonded neighbour is any atom within about 1.3 times the sum of the covalent radii, which at a saddle can be a mere contact. Energies count from the surface before the step, with any arriving gas far away. An imaginary wavenumber is from DFT's curvature along a direction that the optimiser's model gave, so its size is a lower limit. Stiff vibrations are the harmonic ones above 1300 cm⁻¹, of the atoms around the reacting bonds alone. Where a molecule has no bound empty level, its LUMO is a state of its box. A d band's centre is taken from 10 eV below the Fermi level to 5 eV above. The dipole is the whole cell's, and is positive where its positive end is on top.", "in_order": [{"state": "the surface before the step", "is": "a minimum", "energy_eV": 0.0, "lengths_Å": {"N92–H110": 2.11, "N93–H110": 1.03, "N92–Zr80": 2.31, "N92–Zr84": 2.31}, "stiff_vibrations_per_cm": [1566, 3336, 3376, 3454], "bonded_neighbours_Å": {"Zr80": "N94 2.21, N102 2.22, N67 2.26, N92 2.31, N93 2.42", "Zr84": "N96 2.20, N97 2.24, N71 2.26, N92 2.31, N93 2.46", "N92": "H106 1.02, H108 1.02, Zr80 2.31, Zr84 2.31", "N93": "H110 1.03, Zr59 2.24, Zr86 2.29, Zr85 2.34, Zr80 2.42, Zr84 2.46", "H110": "N93 1.03"}, "bader_charges_e": {"Zr80": 1.93, "Zr84": 1.92, "N92": -1.43, "N93": -1.75, "H110": 0.39}, "work_function_eV": 3.85, "d_band_centres_from_the_fermi_level_eV": {"Zr80": 0.93, "Zr84": 0.95}, "dipole_e_Å": -0.88}, {"state": "the path's start", "is": "a minimum", "energy_eV": 0.11, "lengths_Å": {"N92–H110": 2.02, "N93–H110": 1.03, "N92–Zr80": 2.36, "N92–Zr84": 4.35}, "other_bonds_since_the_reactants": "Zr80–Cl107, Zr84–Cl107 and Zr86–N92 formed"}, {"state": "the saddle", "is": "a saddle", "energy_eV": 0.53, "lengths_Å": {"N92–H110": 1.41, "N93–H110": 1.23, "N92–Zr80": 2.27, "N92–Zr84": 3.97}, "angles_deg": {"N93–H110–N92": 156, "Zr80–N92–H110": 71, "Zr84–N92–H110": 37}, "imaginary_wavenumber_per_cm": 1148, "stiff_vibrations_per_cm": [1329, 1442, 1571, 3437, 3538], "bonded_neighbours_Å": {"Zr80": "N102 2.20, N94 2.21, N92 2.27, N67 2.32, N93 2.43, H110 2.25, Cl107 3.00", "Zr84": "N71 2.20, N97 2.21, N96 2.25, N93 2.32, Cl107 2.93", "N92": "H106 1.02, H108 1.02, Zr80 2.27", "N93": "H110 1.23, Zr59 2.29, Zr85 2.30, Zr84 2.32, Zr86 2.36, Zr80 2.43", "H110": "N93 1.23, Zr80 2.25, Zr86 2.34"}, "bader_charges_e": {"Zr80": 1.94, "Zr84": 1.82, "N92": -1.33, "N93": -1.86, "H110": 0.45}, "work_function_eV": 3.73, "dipole_e_Å": -0.79, "other_bonds_since_the_reactants": "Zr80–Cl107 and Zr84–Cl107 formed"}, {"state": "the path's end", "is": "a minimum", "energy_eV": -0.69, "lengths_Å": {"N92–H110": 1.02, "N93–H110": 2.9, "N92–Zr80": 2.43, "N92–Zr84": 4.31}, "stiff_vibrations_per_cm": [1648, 1673, 3362, 3465, 3536], "bonded_neighbours_Å": {"Zr80": "N94 2.18, N93 2.28, N102 2.29, N67 2.32, N92 2.43, Cl107 3.07", "Zr84": "N71 2.21, N97 2.21, N96 2.29, N93 2.31, Cl107 2.95", "N92": "H106 1.02, H110 1.02, H108 1.02, Zr80 2.43", "N93": "Zr59 2.27, Zr85 2.28, Zr86 2.28, Zr80 2.28, Zr84 2.31", "H110": "N92 1.02"}, "bader_charges_e": {"Zr80": 1.91, "Zr84": 1.81, "N92": -1.18, "N93": -1.88, "H110": 0.41}, "work_function_eV": 3.41, "dipole_e_Å": -0.55, "other_bonds_since_the_reactants": "Zr80–Cl107 and Zr84–Cl107 formed"}, {"state": "the surface after the step", "is": "a minimum", "bonded_neighbours_Å": {"Zr80": "N67 2.20, N94 2.21, N102 2.29, N93 2.30, Cl107 2.88", "Zr84": "N71 2.21, N97 2.21, N96 2.29, N93 2.30, Cl107 2.90", "N93": "Zr86 2.27, Zr85 2.28, Zr80 2.30, Zr59 2.30, Zr84 2.30"}, "bader_charges_e": {"Zr80": 1.8, "Zr84": 1.81, "N93": -1.89}, "work_function_eV": 3.82, "dipole_e_Å": -0.86, "other_bonds_since_the_reactants": "Zr80–Cl107 and Zr84–Cl107 formed"}, {"state": "the leaving gas", "is": "a molecule of NH₃", "lengths_Å": {"N92–H110": 1.01}, "stiff_vibrations_per_cm": [1669, 1669, 3474, 3591, 3592], "bonded_neighbours_Å": {"N92": "H106 1.01, H110 1.01, H108 1.01", "H110": "N92 1.01"}, "bader_charges_e": {"N92": -1.05, "H110": 0.35}, "homo_lumo_gap_eV": {"r²SCAN+rVV10": 6.23}}]}, "structures": {"about": "Positions in Å of the reacting groups and the atoms that hold them, with the vacuum along +z. The minima and saddles are r²SCAN+rVV10's. The slab is periodic in its plane, so two bonded atoms may be printed a cell apart.", "the path's start": "Zr59 2.24 0.44 10.57; N67 0.01 0.02 10.67; N71 2.71 -1.79 10.62; Zr80 -0.09 0.18 12.98; Zr84 2.81 -1.91 12.80; Zr85 4.61 0.89 12.93; Zr86 1.75 2.75 12.94; N92 0.86 1.48 14.71; N93 2.30 0.35 12.82; N94 -0.55 2.31 12.72; N96 3.17 -4.07 12.97; N97 4.95 -1.39 12.80; N102 -2.21 -0.42 12.98; H106 1.47 1.13 15.44; Cl107 0.51 -2.33 14.52; H108 0.17 2.07 15.18; H110 2.36 0.46 13.83", "the saddle": "Zr59 2.24 0.44 10.59; N67 0.01 0.02 10.63; N71 2.70 -1.79 10.62; Zr80 -0.11 0.08 12.95; Zr84 2.78 -1.84 12.82; Zr85 4.54 0.90 12.98; Zr86 1.80 2.74 12.80; N92 0.75 0.87 14.91; N93 2.30 0.43 12.88; N94 -0.47 2.25 12.77; N96 3.16 -4.05 12.96; N97 4.93 -1.37 12.82; N102 -2.25 -0.44 12.96; H106 1.11 0.37 15.72; Cl107 0.46 -2.42 14.51; H108 0.35 1.74 15.23; H110 1.80 0.72 13.97", "the path's end": "Zr59 2.24 0.43 10.59; N67 0.01 0.02 10.61; N71 2.70 -1.79 10.61; Zr80 -0.02 0.10 12.92; Zr84 2.76 -1.79 12.82; Zr85 4.47 0.90 12.97; Zr86 1.81 2.70 12.77; N92 0.18 0.63 15.29; N93 2.23 0.46 12.86; N94 -0.44 2.23 12.79; N96 3.15 -4.04 12.95; N97 4.92 -1.36 12.83; N102 -2.25 -0.45 12.97; H106 -0.33 0.03 15.94; Cl107 0.46 -2.46 14.54; H108 -0.13 1.59 15.46; H110 1.16 0.57 15.56"}, "notes_on_the_results": {"doubts": ["By the path's start N92 and Cl107 have already moved by over 1 Å, with Zr80–Cl107, Zr84–Cl107 and Zr86–N92 formed, and Zr84–N92 parted. No saddle was located for that, and one may lie higher.", "The program warned of the electronic state or energy of the surface before the step (density in vacuum).", "The program warned of the electronic state or energy of the path's start (density in vacuum).", "The program warned of the electronic state or energy of the saddle (density in vacuum).", "The program warned of the electronic state or energy of the path's end (density in vacuum).", "The program warned of the electronic state or energy of the surface after the step (density in vacuum)."]}, "run_times": ["search for the lowest product with the learned potential PET-MAD and D3(BJ), 4 runs (106 to 110 atoms): 96 to 306 s each on 16 vCPUs (AMD EPYC, Intel Xeon).", "r²SCAN+rVV10 relaxation, with the learned potential PET-MAD choosing the steps, 17 runs (104 to 110 atoms): 127 to 477 s each on 16 vCPUs (AMD EPYC, Intel Xeon, Intel Xeon 6975P-C).", "r²SCAN+rVV10 single point, with a search for lower electronic states, 20 runs (104 to 110 atoms): 629 to 1,939 s each on 16 vCPUs (AMD EPYC, AMD EPYC 9755, Intel Xeon, Intel Xeon Platinum 8488C).", "r²SCAN+rVV10 relaxation of a molecule in the DFT code, with the learned potential PET-MAD choosing the steps, 3 runs (2 to 4 atoms): 11 to 21 s each on 8 vCPUs (AMD EPYC).", "r²SCAN+rVV10 single point of a molecule in the DFT code, with a search for lower electronic states, 3 runs (2 to 4 atoms): 14 to 22 s each on 8 vCPUs (AMD EPYC, AMD EPYC 9755).", "relaxations with the learned potential PET-MAD and D3(BJ), 3 runs (106 to 110 atoms): 162 to 461 s each on 8 vCPUs (AMD EPYC, Intel Xeon).", "search for the step's paths with the learned potential PET-MAD and D3(BJ) (110 atoms): 563 s on 16 vCPUs (AMD EPYC).", "starts for a second search with the learned potential PET-MAD and D3(BJ) (110 atoms): 164 s on 8 vCPUs (Intel Xeon).", "searches for saddles and their ends with a learned potential, and not DFT (110 atoms): 19 s on one shared H100.", "single points on a second search's paths with the learned potential PET-MAD and D3(BJ) (110 atoms): 69 s on 4 vCPUs (AMD EPYC).", "r²SCAN+rVV10 search for saddles and their ends in the DFT code, with the learned potential PET-MAD choosing the steps (110 atoms): 3,030 s on 16 vCPUs (Intel Xeon).", "first guesses at the step's saddles with the learned potential PET-MAD and D3(BJ) (110 atoms): 266 s on 16 vCPUs (AMD EPYC).", "relaxations with a learned potential, and not DFT (106 atoms): 8 s on one shared H100.", "checks of the proposed structures with the learned potential PET-MAD and D3(BJ) (110 atoms): 40 s on 8 vCPUs (AMD EPYC).", "rev-vdW-DF2 single point of a molecule in the DFT code, with a search for lower electronic states (4 atoms): 12 s on 8 vCPUs (AMD EPYC).", "RPBE single point of a molecule in the DFT code, with a search for lower electronic states (4 atoms): 9 s on 8 vCPUs (AMD EPYC).", "rev-vdW-DF2 single point, with a search for lower electronic states (110 atoms): 594 s on 16 vCPUs (Intel Xeon 6975P-C).", "RPBE single point, with a search for lower electronic states (110 atoms): 359 s on 16 vCPUs (AMD EPYC).", "rev-vdW-DF2 single points on 3 structures in the DFT code, with a search for lower electronic states (110 atoms): 1,551 s on 16 vCPUs (Intel Xeon 6975P-C).", "RPBE single points on 3 structures in the DFT code, with a search for lower electronic states (110 atoms): 2,153 s on 16 vCPUs (Intel Xeon).", "r²SCAN+rVV10 force constants by finite differences in the DFT code, 4 runs (106 to 110 atoms): 4,403 to 6,177 s each on 16 vCPUs (AMD EPYC, AMD EPYC 9755, Intel Xeon).", "r²SCAN+rVV10 force constants by finite differences in the DFT code (4 atoms): 50 s on 8 vCPUs (AMD EPYC)."]}